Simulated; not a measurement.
{"formula": "Ba3Fe3NbSi2O14", "space_group": "P321", "property": "vacancy", "of": {"defect": "Ba vacancy", "charge": 0}, "method": {"name": "r²SCAN+U (U = 2.5 eV on Fe) supercell, relaxed in a fixed cell", "program": "dft", "known_error": ""}, "notes": ["It is in a ferrimagnetic supercell of 69 atoms that repeats every 10.1 Å.", "In the compound the chemical potential of Ba is at most its element's, and wherever it is lower, the vacancy costs less by as much.", "Only the neutral defect was calculated, though in a crystal with a gap a charged one may cost less.", "The remaining notes are on the crystal's structure and ground state.", "In our tests on oxides, the gap in r²SCAN with a U missed measured ones by 0.5 eV on average, and was about as often too wide as too narrow.", "r²SCAN+U can choose the wrong magnetic order, or give one to a crystal that really has none."], "caution": "The crystal's structure or ground state is in some doubt; see the notes after the results.", "structure": {"cell": {"a": 8.577, "c": 5.249}, "sites": [["Ba", "3e", 0.4317, 0, 0], ["Fe", "3f", 0.7478, 0, 0.5], ["Nb", "1a", 0, 0, 0], ["Si", "2d", "1/3", "2/3", 0.5234], ["O", "2d", "1/3", "2/3", 0.2191], ["O", "6g", 0.1006, 0.2158, 0.224], ["O", "6g", 0.1769, 0.7016, 0.6476]], "relaxed_in": "r²SCAN+U (U = 2.5 eV on Fe)", "starting_structure": "a calculated one from the Materials Project"}, "values": {"formation_energy_with_its_atom_put_in_its_element_eV": 10.15, "element_as": "bcc Ba (space group Im-3m)", "change_of_net_moment_muB": -2.0}, "ground_state": {"method": "r²SCAN+U", "program": "dft", "energy_above_hull_meV_per_atom": 3, "magnetic_order": "ferrimagnetic", "kind_of_order_is_decided_in_this_method": false}, "notes_on_the_results": {"notes": ["A magnetic order or a slight distortion makes its Ba atoms unlike, and this is the cheapest that was calculated.", "Relaxing moves the nearest atoms: 8 O by 0.09 to 0.39 Å outwards. The distances that shorten by 0.4 Å or more, to under 3.6 Å, are 2 Fe–O from 3.01 to 1.99 Å, 2 Ba–O from 3.81 to 3.27 Å, 2 Fe–O from 3.96 to 3.55 Å, 2 O–O from 3.26 to 2.70 Å, 2 O–O from 3.63 to 3.13 Å and 2 O–O from 4.32 to 3.54 Å.", "The crystal's gap in r²SCAN+U is 2.92 eV, and the vacancy leaves 2.0 empty states in it, about 0.9 eV above the valence band, and 4.0 empty states in it, about 2.5 eV above the valence band. Further empty levels lie down to about 0.3 eV under the conduction band.", "If Ba's charge in the crystal is +2, as was assumed, its vacancy leaves two holes. A U can hold them on single atoms, so relaxations were started with them on chosen atoms, and with none chosen. In the lowest, they go partly to 2 Fe at 4.2 Å from the empty site. The moment within those atoms' spheres is 3.3 μB, against 3.8 in the crystal. Every start ended in that state. No start put a lone hole on a single anion. Other placements may be lower.", "A learned potential (PET-OMat) gave DFT its first guesses, and found no other low minimum by pushing the atoms around this vacancy. Two further starting structures for DFT, on one of the sites, had a new bond between two of the vacancy's anions. Those gave no clearly lower form. Also relaxed: another Ba, 0.03 eV higher (its largest move is O's 0.77 Å and its shortest new contact is Fe–O at 1.94 Å); Ba from a starting structure with bonded anions, 0.85 eV higher (its largest move is O's 1.87 Å and its shortest new contact is O–O at 1.46 Å); Ba from a starting structure with bonded anions, 1.74 eV higher (its largest move is O's 1.44 Å and its shortest new contact is O–O at 1.57 Å).", "The remaining notes are on the crystal's structure and ground state.", "The magnetic order is undecided, since most of the net moment is that of Fe spins, alone or in chains or layers, on which the other spins' couplings largely cancel, and no order was obtained that differs only in that these alternate.", "A non-collinear magnetic order, of which none was calculated, is likely to be lower."]}, "run_times": {"this_property": ["The learned potential PET-OMat, relaxations of a supercell with a vacancy (68 atoms, 2 defect positions): 3.2 min on 16 vCPUs (AMD EPYC).", "r²SCAN+U relaxation in a fixed cell, 14 runs (2×2×2 k-mesh, spin-polarised): from 41 s (69 atoms, 7 steps) to 5.5 min (68 atoms, 11 steps) on 16 vCPUs, summing to 45 min.", "r²SCAN+U single point, 2 runs (23 atoms, spin-polarised): 43 s (24 k-points) and 4.0 min (81 k-points) on 4 vCPUs (Intel Xeon).", "r²SCAN+U single point, 2 runs (68 atoms, 3×3×3 k-mesh, spin-polarised): 56 to 58 s each on 16 vCPUs (AMD EPYC).", "Together these used 14 vCPU-hours.", "Its runs, timed or not, include those on the perfect crystal, but not any shared ones behind its element's energy."]}}